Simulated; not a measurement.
{"formula": "TiTaGeC", "space_group": "P-6m2", "property": "plasma frequency and Fermi velocity", "method": {"name": "r²SCAN", "program": "The DFT code and BoltzTraP2 26.3.1", "known_error": "In our tests on 28 metals, its plasma frequencies missed the measured ones by 13% in the median and were mostly too high, most of all in the magnets Fe and FeSn, at 1.7 and 2.6 times the measured."}, "notes": ["BoltzTraP2 interpolated the bands from 340 irreducible k-points. The sums over the Fermi surface are at 300 K, without spin–orbit coupling. The plasma frequency is Drude's, unscreened. All electrons are taken to have one mean free path λ, which isn't calculated. Correlations that make electrons heavier are left out."], "values": {"plasma_frequency_eV": 5.03, "rms_fermi_velocity_1e5_m_per_s": 4.92, "resistivity_times_mean_free_path_1e-16_ohm_m2": 11.1, "lowest_plasma_frequency_eV": 3.62, "highest_plasma_frequency_eV": 5.6, "resistivity_times_mean_free_path_along_best_axis_1e-16_ohm_m2": 9.13, "resistivity_times_mean_free_path_along_worst_axis_1e-16_ohm_m2": 19.3}, "structure": {"cell": {"a": 3.125, "c": 12.935}, "sites": [["Ti", "2g", 0, 0, 0.3423], ["Ta", "2h", "1/3", "2/3", 0.159], ["Ge", "1a", 0, 0, 0], ["Ge", "1d", "1/3", "2/3", 0.5], ["C", "2i", "2/3", "1/3", 0.2547]], "relaxed_in": "r²SCAN", "starting_structure": "a calculated one from the Open Quantum Materials Database"}, "ground_state": {"method": "r²SCAN", "program": "dft", "energy_above_hull_meV_per_atom": 10, "magnetic_order": "none"}, "notes_on_the_results": {"notes": ["The plasma frequency is 5.60 eV in the ab plane and 3.62 along c, with a root mean square of 5.03. On their own k-mesh, these sums have 0.55 states per eV and atom at the Fermi level.", "The resistivity times λ is 9.13 × 10⁻¹⁶ Ω m² in the ab plane and 19.3 along c, with a harmonic mean of 11.1."]}, "run_times": {"this_property": ["r²SCAN single point with band energies, 2 runs (8 atoms, 507 k-points): 14 s (bands at 81 k-points) and 18 s (bands at 144 k-points) on 4 vCPUs (AMD EPYC).", "r²SCAN single point with band energies, 3 runs (8 atoms, 507 k-points): from 9 s (bands at 340 k-points) to 14 s (bands at 320 k-points) on 16 vCPUs (AMD EPYC), summing to 35 s.", "BoltzTraP2, band interpolation and Boltzmann transport, 3 runs (8 atoms, 7 bands): from 8 s (340 irreducible k-points) to 11 s (144 irreducible k-points) on 4 vCPUs (AMD EPYC), summing to 29 s.", "Together these used 13 vCPU-minutes."]}}